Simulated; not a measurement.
{"formula": "CuInSn2Se5", "space_group": "Cmc2_1", "property": "plasma frequency and Fermi velocity", "method": {"name": "r²SCAN+rVV10", "program": "The DFT code and BoltzTraP2 26.3.1", "known_error": "In our tests on 28 metals, its plasma frequencies missed the measured ones by 13% in the median and were mostly too high, most of all in the magnets Fe and FeSn, at 1.7 and 2.6 times the measured."}, "notes": ["BoltzTraP2 interpolated the bands from 234 irreducible k-points. The sums over the Fermi surface are at 300 K, without spin–orbit coupling. The plasma frequency is Drude's, unscreened. All electrons are taken to have one mean free path λ, which isn't calculated. Correlations that make electrons heavier are left out."], "caution": "Some of these results are doubtful; see the notes after them.", "structure": {"cell": {"a": 3.802, "b": 18.864, "c": 12.8}, "sites": [["Cu", "4a", 0, 0.0623, 0], ["In", "4a", 0, 0.2797, 0.4377], ["Sn", "4a", 0, 0.3946, 0.8027], ["Sn", "4a", 0, 0.4055, 0.2215], ["Se", "4a", 0, -0.0014, 0.1609], ["Se", "4a", 0, 0.1406, 0.4478], ["Se", "4a", 0, 0.1795, 0.0674], ["Se", "4a", 0, 0.1992, 0.7695], ["Se", "4a", 0, 0.4728, 0.4041]], "relaxed_in": "r²SCAN+rVV10", "starting_structure": "a calculated one from the Alexandria database"}, "values": {"plasma_frequency_eV": 1.76, "rms_fermi_velocity_1e5_m_per_s": 2.79, "resistivity_times_mean_free_path_1e-16_ohm_m2": 51.7, "lowest_plasma_frequency_eV": 0.48, "highest_plasma_frequency_eV": 2.89, "resistivity_times_mean_free_path_along_best_axis_1e-16_ohm_m2": 20.5, "resistivity_times_mean_free_path_along_worst_axis_1e-16_ohm_m2": 444}, "ground_state": {"method": "r²SCAN+rVV10", "program": "dft", "energy_above_hull_meV_per_atom": 109, "magnetic_order": "none"}, "notes_on_the_results": {"notes": ["The plasma frequency is 2.89 eV along a, 0.82 along c and 0.48 along b, with a root mean square of 1.76. On their own k-mesh, these sums have 0.39 states per eV and atom at the Fermi level.", "The resistivity times λ is 20.5 × 10⁻¹⁶ Ω m² along a, 143 along c and 444 along b, with a harmonic mean of 51.7.", "Its free electrons move almost only along one direction. Such a metal often opens a gap by a Peierls distortion, which needs a larger cell or less symmetry than the relaxation allows."]}, "run_times": {"this_property": ["r²SCAN+rVV10 single point with band energies, 5 runs (18 atoms, 120 k-points): from 53 s (bands at 44 k-points) to 3.5 min (bands at 320 k-points) on 16 vCPUs (Intel Xeon), summing to 12 min.", "BoltzTraP2, band interpolation and Boltzmann transport, 3 runs (18 atoms, 8 bands): from 3 s (44 irreducible k-points) to 3 s (234 irreducible k-points) on 4 vCPUs (AMD EPYC), summing to 9 s.", "Together these used 3.3 vCPU-hours."]}}